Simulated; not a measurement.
{"fragment": "CH2CCHC(CH2)O", "formula": "C5H5O", "face": "ScSi(010)", "about": "Part of a network of reactions for the thermal atomic layer deposition of ScSi on itself. The slab was cut from the crystal at rev-vdW-DF2's lattice (a = 3.975, b = 9.870, c = 3.658 Å), and is 7.6 Å thick, with its lowest 50% of atoms held and Sc and Si outermost. In rev-vdW-DF2 it had the lowest surface energy of 26 endings of 9 low-index faces that aren't polar, each in its smallest cell, at chemical potentials midway between those of the film's equilibria with its two neighbouring solids. In rev-vdW-DF2's tests of this slab with Cl, CO and an adatom, a finer k-mesh than the energies' moved an energy of adsorption by up to 0.01 eV (0.6%), a wider cell (where the site was the same) by 0.007 eV (0.3%), and more held layers by 0.02 eV (1.1%), where the percentages are of those energies' mean size. Its low work function can bring the program's warning of density in the vacuum, but 7.5 Å more vacuum moved the energies of HN(CH₃)₂, CH₃ and Br by at most 0.001 eV (0.1% of their binding).", "method": "Plane-wave PAW DFT. rev-vdW-DF2 made the structures and vibrations, from starts that learned potentials proposed, and r²SCAN+rVV10, optB88-vdW and RPBE are single points on those structures. optB88-vdW is close kin to rev-vdW-DF2, so their agreement shows little, and RPBE has no dispersion, so it binds large fragments too weakly. A star marks what is adsorbed. Each fragment is alone in its cell on a clean face, where a film that grows is crowded and rough. Energies are electronic, with no zero-point energy unless they say so. The slab is Sc32Si32, with its lowest 32 atoms held, in a cell of 1.16 nm² by 25 Å, with a dipole correction. Its k-mesh is 2×2 shifted for structures and 3×3 for energies, which are extrapolated from a Gaussian smearing of 0.2 eV. Each energy had a search for lower electronic states. rev-vdW-DF2's also tested for a magnet, and the other methods have spin only where it found one. Free molecules and solids were relaxed in rev-vdW-DF2 too, in cells and meshes of their own, and each method has one cutoff for them and the slab. Atoms count as bonded within 1.22 times the sum of their covalent radii plus 0.1 Å, and hollows of different stacking aren't told apart. Wavenumbers are with the slab held still, so by the reduced mass the stretch of a bond to one of its atoms is too low, by up to about half where that atom is much the lighter.", "search": "The learned potential PET-MAD relaxed 112 starts, which were made by docking it at random sites. It then tried 96 changes to the lowest. Another learned potential relaxed 144 more starts. DFT relaxed 5 of the proposed structures.", "known_errors": ["Against 9 binding energies of H, O and small molecules on Ru, Rh and Ir, derived from measurements, the mean absolute error was 0.33 eV (29% of the mean size) in rev-vdW-DF2, 0.49 (43%) in r²SCAN+rVV10, 0.33 (29%) in optB88-vdW and 0.29 (25%) in RPBE. In rev-vdW-DF2, all of them were too strong. RPBE's error is mostly that of NH₃ and two alkanes, which it binds too weakly or not at all. In rev-vdW-DF2, 7 differences between them of over 0.2 eV (0.61 on average) were 25% off, and 100% had the right sign. So rev-vdW-DF2 missed our pass mark (0.2 eV and 25%, with differences under 50% off and 85% right in sign). Trends between faces are barely tested. No measured case had a halogen, a precursor or a large ligand, or was on Mo or a compound.", "A random 75 early fragments were searched again, about three times as hard and from another seed. In rev-vdW-DF2 that found a state over 0.1 eV lower (3% of a mean formation energy) in 6 of them, by at most 0.8 eV. The larger ones among them had had about 50 to 65 starts on PET-MAD, where later ones have 112."], "first_starts_that_became_something_else_on_PET-MAD": {"CH2CCHCCH2* + O*": 3, "cyclo[CCH(C(CH2)(O))CH2]*": 1, "cyclo[C(O)CH(CCH2)CH2]*": 1}, "formation_energy_eV": {"reaction": "5 CH4(g) + H2O(g) → CH2CCHC(CH2)O* + 8.5 H2(g)", "rev-vdW-DF2": 4.03, "r²SCAN+rVV10": 4.69, "optB88-vdW": 3.75, "RPBE": 5.82, "range": "2.07 eV, 45% of their mean size (0.94 eV without RPBE)", "signs": "agree"}, "in_rev-vdW-DF2": {"bonded": "C to 1 Sc (×3); C to 2 Sc (×2); O to 1 Sc", "bonds_to_the_slab_Å": {"C1–Sc(s)": [2.45], "C4–Sc(s)": [2.25, 2.71], "C5–Sc(s)": [2.62, 2.77], "C7–Sc(s)": [2.57], "C8–Sc(s)": [2.42], "O11–Sc(s)": [2.0]}, "own_bonds_Å": {"C1–C4": 1.37, "C4–C5": 1.48, "C5–C7": 1.44, "C7–C8": 1.42, "C7–O11": 1.33}, "bader_charge_e": -1.91, "bader_charges_e": {"C1": -0.25, "C4": -0.43, "C5": -0.28, "C7": 0.57, "C8": -0.3, "O11": -1.2}, "work_function_eV": {"clean": 2.93, "with_it": 3.6}, "d_band_centre_of_the_bonded_atoms_when_clean_eV": 1.38, "largest_move_of_a_slab_atom_Å": 0.31, "wavenumbers_cm-1": "80 136 166 190 219 246 259 289 359 434 475 539 598 640 673 693 748 789 860 968 993 1055 1208 1286 1330 1365 1430 1468 2841 2958 3001 3010 3110", "poses_and_their_eV_above_it_on_the_structures_mesh": [["C to 1 Sc (×4); C to 2 Sc; O to 1 Sc", -0.02], ["C to 1 Sc (×3); C to 2 Sc (×2); O to 1 Sc", 0.0], ["C to 1 Sc (×3); C to 2 Sc; O to 2 Sc", 0.08], ["C to 1 Sc (×4); C to 2 Sc; O to 1 Sc", 0.09]], "structure_Å": "C1 0.00 0.00 2.43; H2 -0.77 -0.08 3.21; H3 0.46 1.01 2.32; C4 0.59 -1.08 1.82; C5 0.24 -2.48 2.09; H6 1.02 -3.06 2.62; C7 -1.07 -3.06 2.24; C8 -1.20 -4.45 2.47; H9 -2.19 -4.84 2.71; H10 -0.35 -4.95 2.95; O11 -2.15 -2.33 1.93; Sc(s) -0.67 0.67 0.18; Sc(s) 1.96 -1.86 0.22; Sc(s) -0.30 -4.46 0.22; Sc(s) -3.12 -1.94 0.22"}, "run_times": ["a search for a fragment's poses with the learned potential PET-MAD (75 atoms): 672 s on 16 vCPUs (Intel Xeon).", "relaxations with a learned potential, and not DFT (75 atoms): 23 s on one shared H100.", "rev-vdW-DF2 relaxation of a slab, 6 runs (64 to 75 atoms): 66 to 158 s each on 16 vCPUs (AMD EPYC, Intel Xeon).", "rev-vdW-DF2 single point on a slab, with a search for lower electronic states, 4 runs (64 to 75 atoms): 26 to 301 s each on 16 vCPUs (AMD EPYC, Intel Xeon).", "r²SCAN+rVV10 single point on a slab, with a search for lower electronic states, 2 runs (64 to 75 atoms): 99 to 220 s each on 16 vCPUs (AMD EPYC, Intel Xeon).", "optB88-vdW single point on a slab, with a search for lower electronic states, 2 runs (64 to 75 atoms): 34 to 65 s each on 16 vCPUs (AMD EPYC).", "RPBE single point on a slab, with a search for lower electronic states, 2 runs (64 to 75 atoms): 32 to 48 s each on 16 vCPUs (AMD EPYC, Intel Xeon).", "rev-vdW-DF2 force constants of an adsorbate by finite differences in the DFT code, 2 runs (75 atoms): 510 to 521 s each on 16 vCPUs (AMD EPYC, Intel Xeon)."]}